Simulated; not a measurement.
{"formula": "InVO4", "space_group": "C2/m", "property": "Bader charges", "method": {"name": "r²SCAN, with Bader's analysis of the density", "program": "our DFT code", "known_error": "In our tests on over 100 crystals, our DFT code's and VASP's mean charges of an element differed by 0.01 e in the median, and by about 0.3 e at most, in perchlorates, where our DFT code's match a calculation with all the electrons."}, "notes": ["Sites are numbered by element in the order of the structure's list, and are given only where an element's atoms differ by 0.05 e or more.", "A Bader charge is not an oxidation state: in a salt it's usually smaller, and in an alloy it also counts how the atoms share the space.", "Our own script averages the atoms' charges, and gives any maximum of the density on a bond between two like atoms of a non-metal or metalloid to those atoms.", "The remaining notes are on the crystal's structure and ground state.", "A crystal with this formula and space group has been made, but this one began from another, predicted structure, and needn't have the same arrangement of atoms.", "In our tests on thirteen oxides of pentavalent V, the gap in r²SCAN was from 13% narrower than the measured one to 30% wider, and more often wider."], "structure": {"cell": {"a": 12.863, "b": 3.71, "c": 6.873, "beta": 106.64}, "sites": [["In", "4i", 0.1948, 0, 0.2923], ["V", "4i", 0.0944, 0, 0.7224], ["O", "4i", 0.0439, 0, 0.3523], ["O", "4i", 0.1299, 0, -0.0266], ["O", "4i", 0.2397, 0, 0.6473], ["O", "4i", 0.3824, 0, 0.3101]], "relaxed_in": "r²SCAN", "starting_structure": "a guess, made by putting other elements into a known structure and scaling its cell"}, "values": {"mean_charges_e": {"In": 2.03, "V": 2.35, "O": -1.09}, "charges_of_unlike_sites_e": {"O1": -1.05, "O2": -0.97, "O3": -1.26, "O4": -1.11}, "mean_basin_volumes_Å3": {"In": 12.4, "V": 6.7, "O": 14.5}}, "ground_state": {"method": "r²SCAN", "program": "our DFT code", "energy_above_hull_meV_per_atom": 112, "magnetic_order": "none"}, "notes_on_the_results": {"notes": ["The remaining notes are on the crystal's structure and ground state.", "The crystal lies 112 meV per atom above another structure of this formula, a measured one (COD 2106117) in space group Cmcm."]}, "run_times": {"this_property": ["Our DFT code, r²SCAN single point with Bader charges (12 atoms, 240 k-points): 27 s on 4 vCPUs (AMD EPYC)."]}}